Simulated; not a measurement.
{"formula": "Fr2MoF5", "space_group": "P4/mmm", "property": "effective masses", "method": {"name": "r²SCAN+U without spin–orbit coupling or phonons, as the bare bands' conductivity masses, averaged over each edge's carriers at 300 K", "program": "The DFT code and BoltzTraP2 26.3.1"}, "notes": ["A carrier's mass is the harmonic mean over directions.", "The distance to the next band is the least at one k-point, among the states within 0.1 eV of the edge.", "Spin–orbit coupling on its heavy atoms can change the masses markedly.", "The moments are held in their order, which a real crystal may have lost at 300 K. Another order, even of nearly the same energy, can halve or double a heavy mass.", "Values are capped at 50 mₑ. A heavier mass is only rough, and the interpolation's noise can make it far too light.", "These masses can depend strongly on the U, and with the same U two codes differed by a quarter in one of our tests. Real carriers in such a crystal may hop as small polarons, which are left out.", "The remaining notes are on the crystal's structure and ground state.", "Nearly all the compounds of Fr from which the hull is built are copies of like elements' compounds, so a missing competing phase is likelier than usual.", "The gap in r²SCAN+U may be too narrow, but a U on Mo or W can also open a gap in a crystal that is really a metal.", "r²SCAN+U can choose the wrong magnetic order, or give one to a crystal that really has none."], "caution": "Some of these results are doubtful; see the notes after them.", "values": {"electron_mass_mₑ": 0.53, "electron_masses_by_direction_mₑ": {"in the ab plane": 0.49, "along c": 0.64}, "electron_density_of_states_mass_mₑ": 0.52, "effective_density_of_conduction_states_at_300_K_per_cm3": 9.5e+18, "distance_to_the_next_conduction_band_of_its_spin_eV": 0.07, "hole_mass_mₑ": "over 50", "hole_masses_by_direction_mₑ": {"in the ab plane": "over 50", "along c": "over 50"}, "hole_density_of_states_mass_mₑ": 16, "effective_density_of_valence_states_at_300_K_per_cm3": 1.6e+21, "distance_to_the_next_valence_band_of_its_spin_eV": 0.37}, "structure": {"cell": {"a": 6.821, "c": 4.194}, "sites": [["Fr", "2e", 0, 0.5, 0.5], ["Mo", "1a", 0, 0, 0], ["F", "1b", 0, 0, 0.5], ["F", "4j", 0.2126, 0.2126, 0]], "relaxed_in": "r²SCAN+U (U = 2.7 eV on Mo)", "starting_structure": "a guess, made by putting other elements into another crystal's structure, with its cell estimated from like compounds, by learned potentials and a fit to DFT's volumes"}, "ground_state": {"method": "r²SCAN+U", "program": "dft", "energy_above_hull_meV_per_atom": 0, "magnetic_order": "antiferromagnetic"}, "notes_on_the_results": {"notes": ["Holes: 59 mₑ in the ab plane and 77 along c, with a harmonic mean of 64. Their density-of-states mass, with all bands and valleys, is 16.1 mₑ. At the edge's own wavevector, the next band of its spin lies 0.41 eV lower. Among the states within 0.1 eV of the edge, that vertical distance falls to about 0.37 eV.", "The magnetic cell is twice as large as the crystal's primitive cell. That folds the bands, so the next band can be the same one, brought from another wavevector."], "on_the_method": {"known_error": "We have no test on magnets or on bands as narrow as its holes', whose masses depend strongly on the functional and the U, and whose real carriers often hop as small polarons."}}, "run_times": {"this_property": ["r²SCAN+U single point with band energies, 6 runs (16 atoms, 96 k-points, spin-polarised): from 21 s (bands at 18 k-points) to 4.5 min (bands at 320 k-points) on 16 vCPUs (Intel Xeon), summing to 11 min.", "BoltzTraP2, band interpolation and Boltzmann transport (16 atoms, 10 bands, 179 irreducible k-points): 11 s on 4 vCPUs (Intel Xeon).", "Together these used 2.9 vCPU-hours."]}}